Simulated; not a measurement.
{"material": "amorphous BaTiO₃ on GaN", "family": "amorphous insulators on GaN and silicon carbide", "design": {"channel": "GaN", "host": "Ti", "guest": "Ba", "share": 0.5, "nitrogen": 0}, "what": "one periodic stack of amorphous BaTiO₃ and GaN(0001), with two interfaces", "formula": "Ba20Ga120Ti20H18N120O69", "method": "Quenched from the melt with the learned potential PET-MAD, and partly relaxed in r²SCAN with the channel's inner planes held. The barriers use this stack's line-up, HSE06 edges for the channel, and dielectric-dependent PBE0 edges for the vibrating glass. The channel is two mirrored halves, whose backs are capped with hydrogen and face each other across a gap.", "check_against_measurements": {"summary": "Barriers for holes were compared with 18 photoemission values from three groups, mostly of simple oxides on GaN. A change of insulator within one group's values was 0.63 eV off, against 1.03 eV for predicting no change, but among the metal oxides alone it was hardly better than predicting no change. Barriers for electrons failed the same check (1.6 eV off, no better than no change), and oxynitrides, the interface's own dipole and the other properties are unchecked.", "properties": {"barrier for holes": {"bar": "missed, with an error in a change of 0.63 eV, where 0.5 was allowed and predicting no change gives 1.03", "least_change_taken_as_resolved": "0.65 eV"}}, "failed": {"barrier for electrons": "an error in a change of 1.63 eV, against a bar of 0.50 and 1.60 for predicting no change"}}, "known_limit": "Against 12 measured cases on GaN and SiC, ten of this method's conduction edges were within about 0.8 eV, as often high as low. MgO's was about 3 eV too low, and that of an oxide of Al and Ti 1.5 eV too high. So a change in the barrier for electrons between insulators was no better than predicting none.", "caveats": ["By our own rule, a cell is partly crystallised if its cations' strongest Bragg peak is over half a perfect crystal's. Glassy ones have 0.15 to 0.4 of it, and some lie between.", "The hybrid's gaps of these glasses can miss those of real films by about 2 eV either way. Silica's is 9.9 eV against a measured 8.9 (Afanas'ev and Stesmans, 2000), and MgO's barriers on GaN are 2.3 eV for holes and 0.1 for electrons, against a measured 1.2 and 2.8 (Supardan and colleagues, 2019)."], "against_photoemission": "This very pair wasn't compared. In the check's TiO₂ on GaN, the insulator's conduction edge over the channel's valence edge is 0.53 eV above one group's measured value, and the barrier for holes is 0.34 eV above one group's measured value. This design may miss by another amount.", "quench_ps": 13.8, "partly_crystallised": false, "strongest_bragg_peak_of_the_cations": 0.277, "barriers_ev": {"electrons": 2.371, "holes": 0.365}, "r2scan_gap_at_one_k_point_ev": 1.777, "largest_force_left_ev_angstrom": 0.075, "structure_from_learned_potential": {"lattice_angstrom": [[9.567, 5.524, 0.0], [-9.567, 5.524, 0.0], [0.0, 0.0, 48.822]], "sites_fractional": [["Ga", 0.0019, 0.4976, 0.5762], ["Ga", 0.1609, 0.8246, 0.5767], ["Ga", 0.0034, 0.0038, 0.5753], ["Ga", 0.1682, 0.3316, 0.5765], ["Ga", 0.3255, 0.6674, 0.5763], ["Ga", 0.3323, 0.1646, 0.5739], ["Ga", 0.4998, 0.5008, 0.5751], ["Ga", 0.6622, 0.8354, 0.5779], ["Ga", 0.4986, 0.9964, 0.5776], ["Ga", 0.6664, 0.3335, 0.5743], ["Ga", 0.8321, 0.6648, 0.5647], ["Ga", 0.8353, 0.1668, 0.5638], ["N", 0.1594, 0.6629, 0.5606], ["N", 0.3293, 0.994, 0.563], ["N", 0.1673, 0.1664, 0.561], ["N", 0.3325, 0.5006, 0.5629], ["N", 0.4975, 0.8316, 0.5622], ["N", 0.5004, 0.3338, 0.561], ["N", 0.6653, 0.6685, 0.5615], ["N", 0.8334, 0.9974, 0.5615], ["N", 0.6663, 0.1669, 0.5611], ["N", 0.8345, 0.4976, 0.5612], ["N", 0.9993, 0.8349, 0.5614], ["N", 0.0037, 0.3343, 0.5608], ["Ga", 0.1665, 0.6669, 0.5216], ["Ga", 0.3329, 0.9986, 0.5225], ["Ga", 0.1672, 0.1675, 0.5215], ["Ga", 0.333, 0.5007, 0.5225], ["Ga", 0.4991, 0.833, 0.5226], ["Ga", 0.4995, 0.3336, 0.5215], ["Ga", 0.6631, 0.6668, 0.5208], ["Ga", 0.833, 0.9957, 0.5208], ["Ga", 0.6627, 0.1658, 0.5206], ["Ga", 0.834, 0.4969, 0.5205], ["Ga", 0.0038, 0.8365, 0.5208], ["Ga", 0.0043, 0.337, 0.5205], ["N", 0.0, 0.5, 0.5084], ["N", 0.1667, 0.8333, 0.5084], ["N", 0.0, 0.0, 0.5084], ["N", 0.1667, 0.3333, 0.5084], ["N", 0.3333, 0.6667, 0.5084], ["N", 0.3333, 0.1667, 0.5084], ["N", 0.5, 0.5, 0.5084], ["N", 0.6667, 0.8333, 0.5084], ["N", 0.5, 0.0, 0.5084], ["N", 0.6667, 0.3333, 0.5084], ["N", 0.8333, 0.6667, 0.5084], ["N", 0.8333, 0.1667, 0.5084], ["Ga", 0.0, 0.5, 0.4683], ["Ga", 0.1667, 0.8333, 0.4683], ["Ga", 0.0, 0.0, 0.4683], ["Ga", 0.1667, 0.3333, 0.4683], ["Ga", 0.3333, 0.6667, 0.4683], ["Ga", 0.3333, 0.1667, 0.4683], ["Ga", 0.5, 0.5, 0.4683], ["Ga", 0.6667, 0.8333, 0.4683], ["Ga", 0.5, 0.0, 0.4683], ["Ga", 0.6667, 0.3333, 0.4683], ["Ga", 0.8333, 0.6667, 0.4683], ["Ga", 0.8333, 0.1667, 0.4683], ["N", 0.1667, 0.6667, 0.4552], ["N", 0.3333, 1.0, 0.4552], ["N", 0.1667, 0.1667, 0.4552], ["N", 0.3333, 0.5, 0.4552], ["N", 0.5, 0.8333, 0.4552], ["N", 0.5, 0.3333, 0.4552], ["N", 0.6667, 0.6667, 0.4552], ["N", 0.8333, 1.0, 0.4552], ["N", 0.6667, 0.1667, 0.4552], ["N", 0.8333, 0.5, 0.4552], ["N", 0.0, 0.8333, 0.4552], ["N", 1.0, 0.3333, 0.4552], ["Ga", 0.1667, 0.6667, 0.4151], ["Ga", 0.3333, 1.0, 0.4151], ["Ga", 0.1667, 0.1667, 0.4151], ["Ga", 0.3333, 0.5, 0.4151], ["Ga", 0.5, 0.8333, 0.4151], ["Ga", 0.5, 0.3333, 0.4151], ["Ga", 0.6667, 0.6667, 0.4151], ["Ga", 0.8333, 1.0, 0.4151], ["Ga", 0.6667, 0.1667, 0.4151], ["Ga", 0.8333, 0.5, 0.4151], ["Ga", 0.0, 0.8333, 0.4151], ["Ga", 1.0, 0.3333, 0.4151], ["N", 0.0, 0.5, 0.402], ["N", 0.1667, 0.8333, 0.402], ["N", 0.0, 0.0, 0.402], ["N", 0.1667, 0.3333, 0.402], ["N", 0.3333, 0.6667, 0.402], ["N", 0.3333, 0.1667, 0.402], ["N", 0.5, 0.5, 0.402], ["N", 0.6667, 0.8333, 0.402], ["N", 0.5, 0.0, 0.402], ["N", 0.6667, 0.3333, 0.402], ["N", 0.8333, 0.6667, 0.402], ["N", 0.8333, 0.1667, 0.402], ["Ga", 0.0, 0.5, 0.3619], ["Ga", 0.1667, 0.8333, 0.3619], ["Ga", 0.0, 0.0, 0.3619], ["Ga", 0.1667, 0.3333, 0.3619], ["Ga", 0.3333, 0.6667, 0.3619], ["Ga", 0.3333, 0.1667, 0.3619], ["Ga", 0.5, 0.5, 0.3619], ["Ga", 0.6667, 0.8333, 0.3619], ["Ga", 0.5, 0.0, 0.3619], ["Ga", 0.6667, 0.3333, 0.3619], ["Ga", 0.8333, 0.6667, 0.3619], ["Ga", 0.8333, 0.1667, 0.3619], ["N", 0.1667, 0.6667, 0.3488], ["N", 0.3333, 1.0, 0.3488], ["N", 0.1667, 0.1667, 0.3488], ["N", 0.3333, 0.5, 0.3488], ["N", 0.5, 0.8333, 0.3488], ["N", 0.5, 0.3333, 0.3488], ["N", 0.6667, 0.6667, 0.3488], ["N", 0.8333, 1.0, 0.3488], ["N", 0.6667, 0.1667, 0.3488], ["N", 0.8333, 0.5, 0.3488], ["N", 0.0, 0.8333, 0.3488], ["N", 1.0, 0.3333, 0.3488], ["H", 0.3333, 1.0, 0.3279], ["H", 0.1667, 0.1667, 0.3279], ["H", 0.3333, 0.5, 0.3279], ["H", 0.5, 0.8333, 0.3279], ["H", 0.6667, 0.6667, 0.3279], ["H", 0.6667, 0.1667, 0.3279], ["H", 0.8333, 0.5, 0.3279], ["H", 0.0, 0.8333, 0.3279], ["H", 1.0, 0.3333, 0.3279], ["Ga", 0.0038, 0.5033, 0.011], ["Ga", 0.1698, 0.8316, 0.9964], ["Ga", 0.0012, 0.998, 0.9999], ["Ga", 0.1703, 0.3314, 0.9995], ["Ga", 0.3359, 0.6623, 0.0014], ["Ga", 0.3343, 0.1635, 0.9982], ["Ga", 0.5081, 0.502, 0.0019], ["Ga", 0.6676, 0.8357, 0.9986], ["Ga", 0.5033, 0.0072, 0.0002], ["Ga", 0.6712, 0.3328, 0.9991], ["Ga", 0.8386, 0.6692, 0.0001], ["Ga", 0.8337, 0.1659, 0.0014], ["N", 0.1727, 0.6689, 0.0141], ["N", 0.3312, 0.9969, 0.0129], ["N", 0.1682, 0.1652, 0.0124], ["N", 0.3372, 0.4962, 0.014], ["N", 0.5005, 0.8351, 0.0123], ["N", 0.5038, 0.3318, 0.0127], ["N", 0.6721, 0.6722, 0.0132], ["N", 0.835, 1.0, 0.0136], ["N", 0.6722, 0.1708, 0.0141], ["N", 0.834, 0.4997, 0.0143], ["N", 0.0054, 0.8335, 0.0125], ["N", 0.0042, 0.334, 0.0134], ["Ga", 0.1709, 0.6713, 0.0544], ["Ga", 0.3326, 0.9996, 0.0525], ["Ga", 0.1674, 0.166, 0.0526], ["Ga", 0.3337, 0.4992, 0.0536], ["Ga", 0.5012, 0.8346, 0.0527], ["Ga", 0.4998, 0.3321, 0.0528], ["Ga", 0.6676, 0.6683, 0.0531], ["Ga", 0.8334, 0.999, 0.0532], ["Ga", 0.667, 0.1673, 0.0535], ["Ga", 0.8298, 0.4996, 0.0545], ["Ga", 0.0016, 0.8337, 0.0525], ["Ga", 0.0006, 0.3303, 0.0544], ["N", 0.0, 0.5, 0.0663], ["N", 0.1667, 0.8333, 0.0663], ["N", 0.0, 0.0, 0.0663], ["N", 0.1667, 0.3333, 0.0663], ["N", 0.3333, 0.6667, 0.0663], ["N", 0.3333, 0.1667, 0.0663], ["N", 0.5, 0.5, 0.0663], ["N", 0.6667, 0.8333, 0.0663], ["N", 0.5, 0.0, 0.0663], ["N", 0.6667, 0.3333, 0.0663], ["N", 0.8333, 0.6667, 0.0663], ["N", 0.8333, 0.1667, 0.0663], ["Ga", 0.0, 0.5, 0.1064], ["Ga", 0.1667, 0.8333, 0.1064], ["Ga", 0.0, 0.0, 0.1064], ["Ga", 0.1667, 0.3333, 0.1064], ["Ga", 0.3333, 0.6667, 0.1064], ["Ga", 0.3333, 0.1667, 0.1064], ["Ga", 0.5, 0.5, 0.1064], ["Ga", 0.6667, 0.8333, 0.1064], ["Ga", 0.5, 0.0, 0.1064], ["Ga", 0.6667, 0.3333, 0.1064], ["Ga", 0.8333, 0.6667, 0.1064], ["Ga", 0.8333, 0.1667, 0.1064], ["N", 0.1667, 0.6667, 0.1195], ["N", 0.3333, 1.0, 0.1195], ["N", 0.1667, 0.1667, 0.1195], ["N", 0.3333, 0.5, 0.1195], ["N", 0.5, 0.8333, 0.1195], ["N", 0.5, 0.3333, 0.1195], ["N", 0.6667, 0.6667, 0.1195], ["N", 0.8333, 1.0, 0.1195], ["N", 0.6667, 0.1667, 0.1195], ["N", 0.8333, 0.5, 0.1195], ["N", 0.0, 0.8333, 0.1195], ["N", 1.0, 0.3333, 0.1195], ["Ga", 0.1667, 0.6667, 0.1596], ["Ga", 0.3333, 1.0, 0.1596], ["Ga", 0.1667, 0.1667, 0.1596], ["Ga", 0.3333, 0.5, 0.1596], ["Ga", 0.5, 0.8333, 0.1596], ["Ga", 0.5, 0.3333, 0.1596], ["Ga", 0.6667, 0.6667, 0.1596], ["Ga", 0.8333, 1.0, 0.1596], ["Ga", 0.6667, 0.1667, 0.1596], ["Ga", 0.8333, 0.5, 0.1596], ["Ga", 0.0, 0.8333, 0.1596], ["Ga", 1.0, 0.3333, 0.1596], ["N", 0.0, 0.5, 0.1727], ["N", 0.1667, 0.8333, 0.1727], ["N", 0.0, 0.0, 0.1727], ["N", 0.1667, 0.3333, 0.1727], ["N", 0.3333, 0.6667, 0.1727], ["N", 0.3333, 0.1667, 0.1727], ["N", 0.5, 0.5, 0.1727], ["N", 0.6667, 0.8333, 0.1727], ["N", 0.5, 0.0, 0.1727], ["N", 0.6667, 0.3333, 0.1727], ["N", 0.8333, 0.6667, 0.1727], ["N", 0.8333, 0.1667, 0.1727], ["Ga", 0.0, 0.5, 0.2128], ["Ga", 0.1667, 0.8333, 0.2128], ["Ga", 0.0, 0.0, 0.2128], ["Ga", 0.1667, 0.3333, 0.2128], ["Ga", 0.3333, 0.6667, 0.2128], ["Ga", 0.3333, 0.1667, 0.2128], ["Ga", 0.5, 0.5, 0.2128], ["Ga", 0.6667, 0.8333, 0.2128], ["Ga", 0.5, 0.0, 0.2128], ["Ga", 0.6667, 0.3333, 0.2128], ["Ga", 0.8333, 0.6667, 0.2128], ["Ga", 0.8333, 0.1667, 0.2128], ["N", 0.1667, 0.6667, 0.2259], ["N", 0.3333, 1.0, 0.2259], ["N", 0.1667, 0.1667, 0.2259], ["N", 0.3333, 0.5, 0.2259], ["N", 0.5, 0.8333, 0.2259], ["N", 0.5, 0.3333, 0.2259], ["N", 0.6667, 0.6667, 0.2259], ["N", 0.8333, 1.0, 0.2259], ["N", 0.6667, 0.1667, 0.2259], ["N", 0.8333, 0.5, 0.2259], ["N", 0.0, 0.8333, 0.2259], ["N", 1.0, 0.3333, 0.2259], ["H", 0.3333, 1.0, 0.2468], ["H", 0.1667, 0.1667, 0.2468], ["H", 0.3333, 0.5, 0.2468], ["H", 0.5, 0.8333, 0.2468], ["H", 0.6667, 0.6667, 0.2468], ["H", 0.6667, 0.1667, 0.2468], ["H", 0.8333, 0.5, 0.2468], ["H", 0.0, 0.8333, 0.2468], ["H", 1.0, 0.3333, 0.2468], ["Ti", 0.0951, 0.6318, 0.6341], ["Ba", 0.216, 0.5126, 0.8696], ["O", 0.5653, 0.1179, 0.8241], ["O", 0.6871, 0.3498, 0.9607], ["O", 0.969, 0.6346, 0.7742], ["O", 0.7462, 0.223, 0.6768], ["Ba", 0.5364, 0.987, 0.8702], ["O", 0.1546, 0.5269, 0.7701], ["O", 0.057, 0.6133, 0.8442], ["O", 0.1794, 0.3479, 0.9617], ["Ba", 0.3897, 0.8371, 0.9345], ["O", 0.144, 0.2988, 0.6129], ["O", 0.6757, 0.8375, 0.6142], ["Ba", 0.6592, 0.8432, 0.7593], ["O", 0.5307, 0.3558, 0.9238], ["Ti", 0.6735, 0.5082, 0.9427], ["O", 0.0335, 0.9009, 0.7959], ["O", 0.9892, 0.4685, 0.613], ["O", 0.993, 0.3551, 0.901], ["Ba", 0.3572, 0.1434, 0.7461], ["Ti", 0.1108, 0.1558, 0.6365], ["O", 0.4961, 0.8293, 0.8046], ["Ti", 0.5272, 0.2645, 0.8247], ["Ti", 0.9786, 0.1688, 0.7635], ["Ba", 0.049, 0.3489, 0.6915], ["O", 0.0178, 0.0041, 0.6127], ["O", 0.9987, 0.537, 0.7216], ["Ba", 0.6454, 0.492, 0.7699], ["O", 0.6366, 0.2499, 0.7286], ["O", 0.8317, 0.6387, 0.9636], ["O", 0.9324, 0.0132, 0.7468], ["O", 0.1493, 0.2601, 0.7828], ["O", 0.2806, 0.3959, 0.6677], ["Ti", 0.4332, 0.9525, 0.8032], ["O", 0.9496, 0.6183, 0.6542], ["O", 0.4156, 0.2466, 0.8524], ["O", 0.955, 0.2933, 0.7425], ["O", 0.5226, 0.5207, 0.9634], ["Ba", 0.9959, 0.9572, 0.7022], ["O", 0.3215, 0.899, 0.8356], ["O", 0.8568, 0.1762, 0.9636], ["O", 0.2047, 0.2108, 0.7124], ["O", 0.5221, 0.0556, 0.9644], ["Ba", 0.9757, 0.4296, 0.945], ["Ba", 0.7794, 0.1664, 0.6295], ["O", 0.549, 0.0641, 0.7719], ["Ba", 0.0092, 0.8271, 0.9245], ["O", 0.4827, 0.7039, 0.7083], ["Ba", 0.8704, 0.6987, 0.8293], ["Ti", 0.0938, 0.8252, 0.7713], ["O", 0.5151, 0.7012, 0.8573], ["O", 0.1291, 0.8904, 0.7366], ["O", 0.4206, 0.5295, 0.7643], ["Ti", 0.5077, 0.3348, 0.6256], ["Ti", 0.5, 0.6794, 0.8216], ["O", 0.3433, 0.1612, 0.961], ["Ba", 0.4431, 0.6575, 0.646], ["Ba", 0.5382, 0.474, 0.8795], ["O", 0.802, 0.3607, 0.7732], ["Ti", 0.8397, 0.0171, 0.9481], ["O", 0.0719, 0.2322, 0.8609], ["Ba", 0.7611, 0.4696, 0.6891], ["Ba", 0.2763, 0.7486, 0.7148], ["O", 0.7162, 0.6767, 0.7313], ["Ba", 0.1705, 0.112, 0.8305], ["Ti", 0.9343, 0.1869, 0.8851], ["O", 0.5222, 0.5003, 0.6129], ["O", 0.7563, 0.5987, 0.9123], ["Ti", 0.5784, 0.6128, 0.7061], ["O", 0.6468, 0.6779, 0.8067], ["O", 0.7012, 0.0548, 0.728], ["O", 0.3476, 0.1868, 0.6114], ["O", 0.5273, 0.0237, 0.6135], ["O", 0.6772, 0.8707, 0.9611], ["O", 0.3563, 0.5162, 0.9134], ["Ti", 0.2672, 0.4573, 0.7824], ["O", 0.2413, 0.7578, 0.8895], ["O", 0.2095, 0.6617, 0.664], ["Ti", 0.3481, 0.487, 0.9483], ["O", 0.9746, 0.9862, 0.9623], ["O", 0.2118, 0.1154, 0.6624], ["O", 0.8696, 0.0347, 0.9114], ["O", 0.6911, 0.4277, 0.829], ["Ti", 0.982, 0.4855, 0.756], ["Ti", 0.4974, 0.1858, 0.9419], ["O", 0.7902, 0.1564, 0.8647], ["O", 0.4418, 0.0026, 0.6957], ["O", 0.3244, 0.5145, 0.8184], ["O", 0.6644, 0.3399, 0.6119], ["O", 0.4372, 0.2591, 0.7937], ["O", 0.3306, 0.6286, 0.9642], ["O", 0.4973, 0.3024, 0.6612], ["O", 0.9713, 0.1327, 0.6584], ["O", 0.8206, 0.1221, 0.7835], ["O", 0.2806, 0.8912, 0.7805], ["Ba", 0.8699, 0.3298, 0.8255], ["O", 0.2844, 0.6713, 0.6117], ["Ti", 0.3321, 0.2913, 0.685], ["Ti", 0.623, 0.1199, 0.7034], ["Ti", 0.7173, 0.1796, 0.758], ["O", 0.6754, 0.6572, 0.6738], ["O", 0.0625, 0.8636, 0.8648], ["O", 0.4679, 0.0814, 0.9126], ["Ti", 0.169, 0.785, 0.8585], ["Ba", 0.8345, 0.7478, 0.6317], ["Ba", 0.3347, 0.9777, 0.6454], ["O", 0.1145, 0.7894, 0.6133], ["O", 0.4873, 0.416, 0.7091], ["O", 0.1643, 0.7951, 0.9603]]}, "structure_after_r2scan": {"lattice_angstrom": [[9.567, 5.524, 0.0], [-9.567, 5.524, 0.0], [0.0, 0.0, 48.822]], "sites_fractional": [["Ga", 0.0018, 0.4987, 0.5765], ["Ga", 0.1607, 0.8261, 0.5766], ["Ga", 0.0026, 0.0048, 0.5757], ["Ga", 0.1668, 0.3321, 0.5763], ["Ga", 0.3237, 0.6672, 0.5764], ["Ga", 0.3313, 0.1655, 0.5739], ["Ga", 0.4978, 0.5018, 0.575], ["Ga", 0.6601, 0.8347, 0.5776], ["Ga", 0.4973, 0.9965, 0.5783], ["Ga", 0.6645, 0.3348, 0.5745], ["Ga", 0.8321, 0.6655, 0.5656], ["Ga", 0.8345, 0.167, 0.5651], ["N", 0.1582, 0.6641, 0.5605], ["N", 0.3292, 0.9954, 0.563], ["N", 0.1661, 0.1669, 0.561], ["N", 0.3309, 0.5008, 0.5626], ["N", 0.4958, 0.8323, 0.5622], ["N", 0.4991, 0.3348, 0.561], ["N", 0.6648, 0.6683, 0.5614], ["N", 0.8323, 0.9977, 0.5615], ["N", 0.6654, 0.1677, 0.5615], ["N", 0.8334, 0.498, 0.5613], ["N", 0.9989, 0.8362, 0.5615], ["N", 0.0024, 0.3349, 0.5608], ["Ga", 0.1663, 0.6669, 0.5218], ["Ga", 0.3329, 0.9988, 0.5228], ["Ga", 0.1671, 0.1675, 0.5217], ["Ga", 0.3327, 0.5006, 0.5226], ["Ga", 0.4986, 0.8331, 0.5227], ["Ga", 0.4993, 0.3337, 0.5216], ["Ga", 0.6634, 0.6668, 0.5211], ["Ga", 0.833, 0.9964, 0.5212], ["Ga", 0.6629, 0.1658, 0.5211], ["Ga", 0.834, 0.4973, 0.5209], ["Ga", 0.0034, 0.8365, 0.5211], ["Ga", 0.0038, 0.3367, 0.5209], ["N", 0.0, 0.5, 0.5084], ["N", 0.1667, 0.8333, 0.5084], ["N", 0.0, 0.0, 0.5084], ["N", 0.1667, 0.3333, 0.5084], ["N", 0.3333, 0.6667, 0.5084], ["N", 0.3333, 0.1667, 0.5084], ["N", 0.5, 0.5, 0.5084], ["N", 0.6667, 0.8333, 0.5084], ["N", 0.5, 0.0, 0.5084], ["N", 0.6667, 0.3333, 0.5084], ["N", 0.8333, 0.6667, 0.5084], ["N", 0.8333, 0.1667, 0.5084], ["Ga", 0.0, 0.5, 0.4683], ["Ga", 0.1667, 0.8333, 0.4683], ["Ga", 0.0, 0.0, 0.4683], ["Ga", 0.1667, 0.3333, 0.4683], ["Ga", 0.3333, 0.6667, 0.4683], ["Ga", 0.3333, 0.1667, 0.4683], ["Ga", 0.5, 0.5, 0.4683], ["Ga", 0.6667, 0.8333, 0.4683], ["Ga", 0.5, 0.0, 0.4683], ["Ga", 0.6667, 0.3333, 0.4683], ["Ga", 0.8333, 0.6667, 0.4683], ["Ga", 0.8333, 0.1667, 0.4683], ["N", 0.1667, 0.6667, 0.4552], ["N", 0.3333, 1.0, 0.4552], ["N", 0.1667, 0.1667, 0.4552], ["N", 0.3333, 0.5, 0.4552], ["N", 0.5, 0.8333, 0.4552], ["N", 0.5, 0.3333, 0.4552], ["N", 0.6667, 0.6667, 0.4552], ["N", 0.8333, 1.0, 0.4552], ["N", 0.6667, 0.1667, 0.4552], ["N", 0.8333, 0.5, 0.4552], ["N", 0.0, 0.8333, 0.4552], ["N", 1.0, 0.3333, 0.4552], ["Ga", 0.1667, 0.6667, 0.4151], ["Ga", 0.3333, 1.0, 0.4151], ["Ga", 0.1667, 0.1667, 0.4151], ["Ga", 0.3333, 0.5, 0.4151], ["Ga", 0.5, 0.8333, 0.4151], ["Ga", 0.5, 0.3333, 0.4151], ["Ga", 0.6667, 0.6667, 0.4151], ["Ga", 0.8333, 1.0, 0.4151], ["Ga", 0.6667, 0.1667, 0.4151], ["Ga", 0.8333, 0.5, 0.4151], ["Ga", 0.0, 0.8333, 0.4151], ["Ga", 1.0, 0.3333, 0.4151], ["N", 0.0, 0.5, 0.402], ["N", 0.1667, 0.8333, 0.402], ["N", 0.0, 0.0, 0.402], ["N", 0.1667, 0.3333, 0.402], ["N", 0.3333, 0.6667, 0.402], ["N", 0.3333, 0.1667, 0.402], ["N", 0.5, 0.5, 0.402], ["N", 0.6667, 0.8333, 0.402], ["N", 0.5, 0.0, 0.402], ["N", 0.6667, 0.3333, 0.402], ["N", 0.8333, 0.6667, 0.402], ["N", 0.8333, 0.1667, 0.402], ["Ga", 0.0, 0.5, 0.3619], ["Ga", 0.1667, 0.8333, 0.3619], ["Ga", 0.0, 0.0, 0.3619], ["Ga", 0.1667, 0.3333, 0.3619], ["Ga", 0.3333, 0.6667, 0.3619], ["Ga", 0.3333, 0.1667, 0.3619], ["Ga", 0.5, 0.5, 0.3619], ["Ga", 0.6667, 0.8333, 0.3619], ["Ga", 0.5, 0.0, 0.3619], ["Ga", 0.6667, 0.3333, 0.3619], ["Ga", 0.8333, 0.6667, 0.3619], ["Ga", 0.8333, 0.1667, 0.3619], ["N", 0.1667, 0.6667, 0.3488], ["N", 0.3333, 1.0, 0.3488], ["N", 0.1667, 0.1667, 0.3488], ["N", 0.3333, 0.5, 0.3488], ["N", 0.5, 0.8333, 0.3488], ["N", 0.5, 0.3333, 0.3488], ["N", 0.6667, 0.6667, 0.3488], ["N", 0.8333, 1.0, 0.3488], ["N", 0.6667, 0.1667, 0.3488], ["N", 0.8333, 0.5, 0.3488], ["N", 0.0, 0.8333, 0.3488], ["N", 1.0, 0.3333, 0.3488], ["H", 0.3333, 1.0, 0.3279], ["H", 0.1667, 0.1667, 0.3279], ["H", 0.3333, 0.5, 0.3279], ["H", 0.5, 0.8333, 0.3279], ["H", 0.6667, 0.6667, 0.3279], ["H", 0.6667, 0.1667, 0.3279], ["H", 0.8333, 0.5, 0.3279], ["H", 0.0, 0.8333, 0.3279], ["H", 1.0, 0.3333, 0.3279], ["Ga", 0.0029, 0.5038, 0.0105], ["Ga", 0.1672, 0.8312, 0.9963], ["Ga", 0.0002, 0.9985, 0.9997], ["Ga", 0.1693, 0.332, 0.9995], ["Ga", 0.3358, 0.6635, 0.0014], ["Ga", 0.333, 0.1641, 0.9984], ["Ga", 0.5066, 0.5025, 0.0014], ["Ga", 0.6668, 0.8364, 0.9985], ["Ga", 0.5019, 0.0073, 0.9993], ["Ga", 0.669, 0.3328, 0.9987], ["Ga", 0.8367, 0.6691, 0.9997], ["Ga", 0.8327, 0.1663, 0.0012], ["N", 0.172, 0.6692, 0.0141], ["N", 0.3302, 0.9972, 0.0127], ["N", 0.1669, 0.1658, 0.0124], ["N", 0.3365, 0.497, 0.014], ["N", 0.5004, 0.8363, 0.0123], ["N", 0.503, 0.3328, 0.0127], ["N", 0.6706, 0.6723, 0.013], ["N", 0.8343, 0.0006, 0.0135], ["N", 0.6704, 0.1706, 0.0137], ["N", 0.8328, 0.4995, 0.0141], ["N", 0.0035, 0.8337, 0.0125], ["N", 0.0031, 0.3342, 0.0135], ["Ga", 0.1708, 0.6713, 0.0542], ["Ga", 0.3325, 0.9995, 0.0522], ["Ga", 0.1671, 0.166, 0.0525], ["Ga", 0.3338, 0.4992, 0.0534], ["Ga", 0.5012, 0.835, 0.0525], ["Ga", 0.4997, 0.3324, 0.0526], ["Ga", 0.6673, 0.6684, 0.0529], ["Ga", 0.8333, 0.999, 0.053], ["Ga", 0.6665, 0.1671, 0.0532], ["Ga", 0.8296, 0.4996, 0.0542], ["Ga", 0.0013, 0.8338, 0.0523], ["Ga", 0.0005, 0.3304, 0.0541], ["N", 0.0, 0.5, 0.0663], ["N", 0.1667, 0.8333, 0.0663], ["N", 0.0, 0.0, 0.0663], ["N", 0.1667, 0.3333, 0.0663], ["N", 0.3333, 0.6667, 0.0663], ["N", 0.3333, 0.1667, 0.0663], ["N", 0.5, 0.5, 0.0663], ["N", 0.6667, 0.8333, 0.0663], ["N", 0.5, 0.0, 0.0663], ["N", 0.6667, 0.3333, 0.0663], ["N", 0.8333, 0.6667, 0.0663], ["N", 0.8333, 0.1667, 0.0663], ["Ga", 0.0, 0.5, 0.1064], ["Ga", 0.1667, 0.8333, 0.1064], ["Ga", 0.0, 0.0, 0.1064], ["Ga", 0.1667, 0.3333, 0.1064], ["Ga", 0.3333, 0.6667, 0.1064], ["Ga", 0.3333, 0.1667, 0.1064], ["Ga", 0.5, 0.5, 0.1064], ["Ga", 0.6667, 0.8333, 0.1064], ["Ga", 0.5, 0.0, 0.1064], ["Ga", 0.6667, 0.3333, 0.1064], ["Ga", 0.8333, 0.6667, 0.1064], ["Ga", 0.8333, 0.1667, 0.1064], ["N", 0.1667, 0.6667, 0.1195], ["N", 0.3333, 1.0, 0.1195], ["N", 0.1667, 0.1667, 0.1195], ["N", 0.3333, 0.5, 0.1195], ["N", 0.5, 0.8333, 0.1195], ["N", 0.5, 0.3333, 0.1195], ["N", 0.6667, 0.6667, 0.1195], ["N", 0.8333, 1.0, 0.1195], ["N", 0.6667, 0.1667, 0.1195], ["N", 0.8333, 0.5, 0.1195], ["N", 0.0, 0.8333, 0.1195], ["N", 1.0, 0.3333, 0.1195], ["Ga", 0.1667, 0.6667, 0.1596], ["Ga", 0.3333, 1.0, 0.1596], ["Ga", 0.1667, 0.1667, 0.1596], ["Ga", 0.3333, 0.5, 0.1596], ["Ga", 0.5, 0.8333, 0.1596], ["Ga", 0.5, 0.3333, 0.1596], ["Ga", 0.6667, 0.6667, 0.1596], ["Ga", 0.8333, 1.0, 0.1596], ["Ga", 0.6667, 0.1667, 0.1596], ["Ga", 0.8333, 0.5, 0.1596], ["Ga", 0.0, 0.8333, 0.1596], ["Ga", 1.0, 0.3333, 0.1596], ["N", 0.0, 0.5, 0.1727], ["N", 0.1667, 0.8333, 0.1727], ["N", 0.0, 0.0, 0.1727], ["N", 0.1667, 0.3333, 0.1727], ["N", 0.3333, 0.6667, 0.1727], ["N", 0.3333, 0.1667, 0.1727], ["N", 0.5, 0.5, 0.1727], ["N", 0.6667, 0.8333, 0.1727], ["N", 0.5, 0.0, 0.1727], ["N", 0.6667, 0.3333, 0.1727], ["N", 0.8333, 0.6667, 0.1727], ["N", 0.8333, 0.1667, 0.1727], ["Ga", 0.0, 0.5, 0.2128], ["Ga", 0.1667, 0.8333, 0.2128], ["Ga", 0.0, 0.0, 0.2128], ["Ga", 0.1667, 0.3333, 0.2128], ["Ga", 0.3333, 0.6667, 0.2128], ["Ga", 0.3333, 0.1667, 0.2128], ["Ga", 0.5, 0.5, 0.2128], ["Ga", 0.6667, 0.8333, 0.2128], ["Ga", 0.5, 0.0, 0.2128], ["Ga", 0.6667, 0.3333, 0.2128], ["Ga", 0.8333, 0.6667, 0.2128], ["Ga", 0.8333, 0.1667, 0.2128], ["N", 0.1667, 0.6667, 0.2259], ["N", 0.3333, 1.0, 0.2259], ["N", 0.1667, 0.1667, 0.2259], ["N", 0.3333, 0.5, 0.2259], ["N", 0.5, 0.8333, 0.2259], ["N", 0.5, 0.3333, 0.2259], ["N", 0.6667, 0.6667, 0.2259], ["N", 0.8333, 1.0, 0.2259], ["N", 0.6667, 0.1667, 0.2259], ["N", 0.8333, 0.5, 0.2259], ["N", 0.0, 0.8333, 0.2259], ["N", 1.0, 0.3333, 0.2259], ["H", 0.3333, 1.0, 0.2468], ["H", 0.1667, 0.1667, 0.2468], ["H", 0.3333, 0.5, 0.2468], ["H", 0.5, 0.8333, 0.2468], ["H", 0.6667, 0.6667, 0.2468], ["H", 0.6667, 0.1667, 0.2468], ["H", 0.8333, 0.5, 0.2468], ["H", 0.0, 0.8333, 0.2468], ["H", 1.0, 0.3333, 0.2468], ["Ti", 0.091, 0.6395, 0.6342], ["Ba", 0.196, 0.5096, 0.8691], ["O", 0.5383, 0.1233, 0.8263], ["O", 0.6814, 0.3474, 0.9606], ["O", 0.9553, 0.6437, 0.7741], ["O", 0.7329, 0.2308, 0.678], ["Ba", 0.505, 0.9755, 0.8694], ["O", 0.1477, 0.5453, 0.7669], ["O", 0.0349, 0.608, 0.8439], ["O", 0.1751, 0.3508, 0.9619], ["Ba", 0.374, 0.8327, 0.9335], ["O", 0.1388, 0.3015, 0.6125], ["O", 0.6677, 0.8326, 0.6137], ["Ba", 0.6436, 0.8524, 0.7605], ["O", 0.5265, 0.3548, 0.9231], ["Ti", 0.6675, 0.5053, 0.9424], ["O", 0.0198, 0.9111, 0.7939], ["O", 0.9838, 0.4713, 0.6131], ["O", 0.986, 0.3533, 0.9023], ["Ba", 0.3413, 0.145, 0.7454], ["Ti", 0.099, 0.16, 0.6368], ["O", 0.4819, 0.8444, 0.8062], ["Ti", 0.4985, 0.2697, 0.8258], ["Ti", 0.9591, 0.176, 0.7646], ["Ba", 0.0346, 0.3481, 0.6935], ["O", 0.0118, 0.007, 0.613], ["O", 0.9803, 0.5421, 0.7214], ["Ba", 0.6204, 0.4919, 0.7703], ["O", 0.6243, 0.2635, 0.7295], ["O", 0.825, 0.6371, 0.9635], ["O", 0.9165, 0.0254, 0.7463], ["O", 0.128, 0.272, 0.784], ["O", 0.2657, 0.4036, 0.6677], ["Ti", 0.4131, 0.9634, 0.8032], ["O", 0.941, 0.6188, 0.6534], ["O", 0.3876, 0.2631, 0.8528], ["O", 0.9331, 0.2996, 0.7438], ["O", 0.5158, 0.5176, 0.963], ["Ba", 0.9774, 0.9628, 0.7023], ["O", 0.2903, 0.9034, 0.8343], ["O", 0.8539, 0.177, 0.9636], ["O", 0.1916, 0.2212, 0.712], ["O", 0.5143, 0.0513, 0.9635], ["Ba", 0.9694, 0.4323, 0.9453], ["Ba", 0.7747, 0.1857, 0.6306], ["O", 0.5345, 0.0808, 0.7736], ["Ba", 0.9996, 0.8275, 0.9231], ["O", 0.4751, 0.7177, 0.7083], ["Ba", 0.8558, 0.6989, 0.8261], ["Ti", 0.0796, 0.8329, 0.77], ["O", 0.491, 0.7067, 0.858], ["O", 0.1117, 0.8948, 0.7349], ["O", 0.402, 0.5315, 0.7643], ["Ti", 0.5007, 0.3391, 0.6257], ["Ti", 0.4809, 0.6893, 0.8222], ["O", 0.3377, 0.1646, 0.9614], ["Ba", 0.4384, 0.6675, 0.6466], ["Ba", 0.5339, 0.4889, 0.8796], ["O", 0.7886, 0.3718, 0.7745], ["Ti", 0.8378, 0.0182, 0.948], ["O", 0.0283, 0.2289, 0.8574], ["Ba", 0.7508, 0.4791, 0.6897], ["Ba", 0.2624, 0.7543, 0.7157], ["O", 0.7005, 0.6849, 0.7332], ["Ba", 0.1467, 0.1144, 0.8299], ["Ti", 0.9104, 0.1843, 0.8858], ["O", 0.5141, 0.5031, 0.6128], ["O", 0.7498, 0.6003, 0.9124], ["Ti", 0.57, 0.6259, 0.7067], ["O", 0.6273, 0.6865, 0.8073], ["O", 0.6814, 0.0626, 0.7294], ["O", 0.3448, 0.1888, 0.6112], ["O", 0.5228, 0.0241, 0.6142], ["O", 0.6772, 0.8703, 0.9611], ["O", 0.3466, 0.5194, 0.9133], ["Ti", 0.2482, 0.4677, 0.782], ["O", 0.2223, 0.7577, 0.8884], ["O", 0.2118, 0.6898, 0.6635], ["Ti", 0.3427, 0.4891, 0.9481], ["O", 0.9739, 0.9889, 0.9622], ["O", 0.202, 0.1234, 0.6623], ["O", 0.8648, 0.0315, 0.9113], ["O", 0.6638, 0.4313, 0.8291], ["Ti", 0.9672, 0.4943, 0.756], ["Ti", 0.4867, 0.1836, 0.9414], ["O", 0.756, 0.159, 0.8701], ["O", 0.4245, 0.0161, 0.6981], ["O", 0.3041, 0.5292, 0.8178], ["O", 0.6576, 0.3425, 0.6121], ["O", 0.4079, 0.2548, 0.7944], ["O", 0.3311, 0.6333, 0.9643], ["O", 0.4871, 0.3103, 0.6613], ["O", 0.958, 0.1372, 0.6583], ["O", 0.8007, 0.127, 0.7847], ["O", 0.2671, 0.897, 0.7782], ["Ba", 0.836, 0.317, 0.8274], ["O", 0.2777, 0.6661, 0.6114], ["Ti", 0.3205, 0.3016, 0.6849], ["Ti", 0.6079, 0.1304, 0.7048], ["Ti", 0.703, 0.1922, 0.759], ["O", 0.6752, 0.6745, 0.6753], ["O", 0.0341, 0.8544, 0.8647], ["O", 0.4422, 0.0749, 0.9127], ["Ti", 0.1441, 0.7808, 0.8577], ["Ba", 0.8297, 0.7564, 0.6328], ["Ba", 0.3289, 0.9862, 0.6467], ["O", 0.115, 0.7964, 0.6132], ["O", 0.4763, 0.4287, 0.7084], ["O", 0.1544, 0.7898, 0.9603]]}, "definitions": "The barrier for holes is the channel's valence edge less the insulator's, and that for electrons is the insulator's conduction edge less the channel's. By our own rule, the glass's valence edge passes over one filled level for every 20 anions, which in oxides usually puts it 0.2 to 0.7 eV under the highest, and with nitrogen can put it further. Its conduction edge passes over up to as many empty levels that are spread over fewer than ten atoms.", "run_times": ["r²SCAN and HSE06 on the channel's crystal (4 atoms): 11 s on 16 vCPUs (Intel Xeon).", "melt, quench and vibrations of the glass with PET-MAD, 6 runs (100 atoms): 1,839 to 3,179 s each on 4 vCPUs (AMD EPYC).", "r²SCAN relaxation of the glass in the DFT code, 6 runs (100 atoms): 161 to 1,033 s each on 16 vCPUs (AMD EPYC, Intel Xeon).", "levels of the glass in the DFT code, once with HSE06 and twice with dielectric-dependent PBE0, 6 runs (100 atoms): 462 to 707 s each on 16 vCPUs (AMD EPYC, Intel Xeon).", "melt and quench of the insulator on the channel with PET-MAD, 10 runs (277 atoms): 1,230 to 12,108 s each on 16 vCPUs (AMD EPYC, Intel Xeon).", "r²SCAN relaxation of the stack in the DFT code, 10 runs (367 atoms): 346 to 1,459 s each on 16 vCPUs (AMD EPYC, Intel Xeon)."]}